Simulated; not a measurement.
{"fragment": "Al(CH3CH(CH2)CH3)2", "formula": "AlC8H18", "abbreviations": {"CH3CH(CH2)CH3": "isobutyl, C4H9"}, "face": "θ-CuAl₂(001)", "about": "Part of a network of reactions for the thermal atomic layer deposition of CuAl2 on itself. The slab was cut from the crystal at rev-vdW-DF2's lattice (a = 6.044, c = 4.870 Å), and is 7.1 Å thick, with its lowest 55% of atoms held and Al outermost. In rev-vdW-DF2 it had the lowest surface energy of 29 endings of 9 low-index faces that aren't polar, each in its smallest cell, at chemical potentials midway between those of the film's equilibria with its two neighbouring solids. In rev-vdW-DF2's tests of this slab with Cl, CO and an adatom, a finer k-mesh than the energies' moved an energy of adsorption by up to 0.07 eV (5.8%), a wider cell (where the site was the same) by 0.02 eV (1.8%), and more held layers by 0.10 eV (8.0%), where the percentages are of those energies' mean size. The film is taken to be this form of the crystal, though it may grow in another, or be amorphous.", "method": "Plane-wave PAW DFT. rev-vdW-DF2 made the structures and vibrations, from starts that learned potentials proposed, and r²SCAN+rVV10, optB88-vdW and RPBE are single points on those structures. optB88-vdW is close kin to rev-vdW-DF2, so their agreement shows little, and RPBE has no dispersion, so it binds large fragments too weakly. A star marks what is adsorbed. Each fragment is alone in its cell on a clean face, where a film that grows is crowded and rough. Energies are electronic, with no zero-point energy unless they say so. The slab is Al64Cu24, with its lowest 48 atoms held, in a cell of 1.46 nm² by 25 Å, with a dipole correction. Its k-mesh is 3×3 for structures and 3×3 for energies, which are extrapolated from a Gaussian smearing of 0.2 eV. Each energy had a search for lower electronic states. rev-vdW-DF2's also tested for a magnet, and the other methods have spin only where it found one. Free molecules and solids were relaxed in rev-vdW-DF2 too, in cells and meshes of their own, and each method has one cutoff for them and the slab. Atoms count as bonded within 1.22 times the sum of their covalent radii plus 0.1 Å, and hollows of different stacking aren't told apart. Wavenumbers are with the slab held still, so by the reduced mass the stretch of a bond to one of its atoms is too low, by up to about half where that atom is much the lighter.", "search": "The learned potential PET-MAD relaxed 112 starts, which were made by docking it at random sites. It then tried 96 changes to the lowest. Another learned potential relaxed 144 more starts. DFT relaxed 5 of the proposed structures.", "known_errors": ["Against 9 binding energies of H, O and small molecules on Ru, Rh and Ir, derived from measurements, the mean absolute error was 0.33 eV (29% of the mean size) in rev-vdW-DF2, 0.49 (43%) in r²SCAN+rVV10, 0.33 (29%) in optB88-vdW and 0.29 (25%) in RPBE. In rev-vdW-DF2, all of them were too strong. RPBE's error is mostly that of NH₃ and two alkanes, which it binds too weakly or not at all. In rev-vdW-DF2, 7 differences between them of over 0.2 eV (0.61 on average) were 25% off, and 100% had the right sign. So rev-vdW-DF2 missed our pass mark (0.2 eV and 25%, with differences under 50% off and 85% right in sign). Trends between faces are barely tested. No measured case had a halogen, a precursor or a large ligand, or was on Mo or a compound.", "In all 26 whole reactions that were checked against tabulated enthalpies (of metal halides, carbonyls and RuO₄), all four methods put the way from the gaseous precursor to the film too far uphill, by a mean 1.6 to 1.9 eV a molecule (47% to 57% of the mean size). Their spread doesn't show this error, and how it's shared among the steps is unknown.", "A random 75 early fragments were searched again, about three times as hard and from another seed. In rev-vdW-DF2 that found a state over 0.1 eV lower (3% of a mean formation energy) in 6 of them, by at most 0.8 eV. The larger ones among them had had about 50 to 65 starts on PET-MAD, where later ones have 112."], "first_starts_that_became_something_else_on_PET-MAD": {"Al(CH3CH(CH2)CH3)* + CH3CH(CH2)CH3*": 4}, "formation_energy_eV": {"reaction": "Al(solid) + 8 CH4(g) → Al(CH3CH(CH2)CH3)2* + 7 H2(g)", "rev-vdW-DF2": 4.29, "r²SCAN+rVV10": 5.01, "optB88-vdW": 3.98, "RPBE": 6.45, "range": "2.47 eV, 50% of their mean size (1.03 eV without RPBE)", "signs": "agree"}, "in_rev-vdW-DF2": {"bonded": "Al to 2 Al", "bonds_to_the_slab_Å": {"Al1–Al(s)": [2.66, 2.68]}, "own_bonds_Å": {"Al1–C2": 2.01, "C2–C5": 1.54, "C5–C7": 1.53, "C5–C11": 1.53, "Al1–C15": 2.01, "C15–C18": 1.54, "C18–C20": 1.53, "C18–C24": 1.53}, "bader_charge_e": 0.26, "bader_charges_e": {"Al1": 1.81, "C2": -0.66, "C5": 0.08, "C7": 0.02, "C11": 0.02, "C15": -0.66, "C18": 0.08, "C20": 0.02, "C24": 0.02}, "work_function_eV": {"clean": 4.06, "with_it": 4.19}, "largest_move_of_a_slab_atom_Å": 0.42, "wavenumbers_cm-1": "30 36 44 46 51 65 68 84 99 129 151 197 211 240 242 264 266 303 339 368 377 408 411 567 593 635 662 794 796 893 893 926 927 934 935 976 988 1032 1037 1138 1140 1146 1149 1180 1181 1290 1294 1298 1301 1342 1342 1360 1361 1382 1386 1425 1426 1434 1435 1445 1446 1447 1448 2826 2834 2866 2870 2903 2905 2906 2909 2913 2915 2966 2967 2974 2975 2982 2983 2985 2986", "poses_and_their_eV_above_it_on_the_structures_mesh": [["Al to 2 Al", 0.0], ["Al to 2 Al", 0.02], ["Al to 4 Al and 1 Cu; C to 1 Al", 0.06], ["Al to 4 Al and 1 Cu; C to 1 Al", 0.08]], "structure_Å": "Al1 0.00 0.00 2.36; C2 -1.38 1.08 3.33; H3 -1.02 1.21 4.38; H4 -1.41 2.11 2.91; C5 -2.80 0.49 3.36; H6 -3.13 0.35 2.31; C7 -2.82 -0.88 4.03; H8 -2.16 -1.60 3.51; H9 -3.84 -1.31 4.04; H10 -2.48 -0.81 5.08; C11 -3.80 1.44 4.03; H12 -4.83 1.03 4.00; H13 -3.53 1.61 5.08; H14 -3.82 2.42 3.52; C15 1.30 -1.20 3.30; H16 1.27 -2.21 2.84; H17 0.92 -1.34 4.33; C18 2.76 -0.72 3.37; H19 3.12 -0.55 2.33; C20 2.88 0.62 4.11; H21 2.27 1.40 3.62; H22 3.92 0.97 4.14; H23 2.52 0.51 5.15; C24 3.69 -1.77 3.99; H25 3.64 -2.72 3.44; H26 3.39 -1.98 5.04; H27 4.74 -1.43 4.00; Al(s) -1.09 -1.05 0.15; Al(s) 1.12 1.17 0.25"}, "run_times": ["a search for a fragment's poses with the learned potential PET-MAD (115 atoms): 1,127 s on 16 vCPUs (AMD EPYC).", "relaxations with a learned potential, and not DFT (115 atoms): 14 s on one shared H100.", "rev-vdW-DF2 relaxation of a slab, 6 runs (88 to 115 atoms): 45 to 500 s each on 16 vCPUs (AMD EPYC, Intel Xeon).", "rev-vdW-DF2 single point on a slab, with a search for lower electronic states, 3 runs (88 to 115 atoms): 29 to 271 s each on 16 vCPUs (AMD EPYC).", "r²SCAN+rVV10 single point on a slab, with a search for lower electronic states, 2 runs (88 to 115 atoms): 112 to 367 s each on 16 vCPUs (AMD EPYC, Intel Xeon).", "optB88-vdW single point on a slab, with a search for lower electronic states, 2 runs (88 to 115 atoms): 32 to 129 s each on 16 vCPUs (AMD EPYC, Intel Xeon).", "RPBE single point on a slab, with a search for lower electronic states, 2 runs (88 to 115 atoms): 34 to 141 s each on 16 vCPUs (AMD EPYC, Intel Xeon).", "rev-vdW-DF2 force constants of an adsorbate by finite differences in the DFT code, 5 runs (115 atoms): 682 to 1,951 s each on 16 vCPUs (AMD EPYC, Intel Xeon)."]}